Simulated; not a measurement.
{"property": "adsorption energy", "adsorbate": "Cl2", "adsorbate_name": "chlorine", "adsorbate_formula": "Cl2", "surface": "bare Cu(100)", "series": ["Adsorption of chlorinating gases on bare Cu(100), changing the gas"], "definition": "The energy of the slab with one adsorbate, less those of the relaxed clean slab and the free adsorbate, so that a negative one means binding. It has no zero-point, thermal or spin–orbit term.", "method": "Plane-wave PAW DFT, with a dipole correction and Gaussian smearing of 0.2 eV, extrapolated to none. r²SCAN+rVV10 relaxed the slabs at a cutoff of 570 eV with a shifted 2×2 mesh, and their energies are single points with a shifted 4×4 mesh. rev-vdW-DF2, vdW-DF2 and RPBE each relaxed the lowest structure and its references again, with no search of its own (so a looser form may be lower in it) and with the slab scaled to its own lattice, at 510 eV (570 for vdW-DF2). The free adsorbate is in a box, at Γ with 0.01 eV of smearing. The DFT code's cutoffs are the middle of a smooth edge, and its single points have its search for lower electronic states. The slab's runs have no spin.", "slab": "The slab was cut from the bulk crystal, with 4 atomic layers. The lowest 2 are held at the bulk's places. Its cell has 64 Cu, and one adsorbate on one side, which is 0.99 per nm².", "search": "The learned potential PET-MAD with D3 and another learned potential proposed poses from 208 starts and 24 further moves. DFT took a few steps in 6 trials, and went on to relax 2. The search was for the whole molecule, and didn't look for its reactions, whose products may lie much lower. Starts were put in contact, so a barrier may lie between the gas and a structure here.", "known_errors": "Against 21 measured energies of atoms, CH₃, CO and NO on late transition metals, most at a higher coverage than ours, r²SCAN+rVV10 failed our check. It missed them by 0.55 eV on average (23% of their mean), always binding too strongly, and changes between like cases by 0.14 eV (38%). The other methods' errors in the energies were 20% in rev-vdW-DF2, 8% in vdW-DF2 and 8% in RPBE. For CO and NO alone r²SCAN+rVV10's error was 51%, and it put CO on another site on 4 of 5 metals where it is measured on top. None of those adsorbates had Cl. Against the RPA on its own structures, on Cu, Ru, Mo and TiN, r²SCAN+rVV10 bound molecules more strongly by 0.42 eV on average (44%, in 38 cases), and atoms and radicals by 0.45 eV (12%, in 17). rev-vdW-DF2 did so by 21% and 13%. In 70 random cases, two searches that were at least as thorough as this one differed by over 0.05 eV in five (by up to 1.2 eV, or about 50%), and in a sixth only one of them found a minimum with the molecule whole. So a lower structure is missed in a few per cent or more. In 25 cases, 1.3 to 2 times the area moved the energy by 0.02 eV on average (1%), and 0.19 at most. On ten metallic faces two more held layers moved CO's and O's energies by 0.06 eV on average (2%), and by 0.13 at most.", "outcome": "No start stayed whole when DFT relaxed it, even one that began with no bond to the surface, so there is no value for the whole adsorbate. The rest is for the lowest product of those starts or of the same at other sites, which needn't be the lowest that there is.", "energy_of_that_product_eV": {"r²SCAN+rVV10": -5.08, "rev-vdW-DF2": -4.31, "vdW-DF2": -3.78, "RPBE": -3.57}, "agreement": "The 4 functionals agree on the sign. They span 1.51 eV, or 30% of r²SCAN+rVV10's value.", "in_r²SCAN+rVV10": {"geometry": {"about": "A bond here is a distance within 0.4 Å of the sum of two covalent radii, or 0.3 Å with H.", "binding": "It is split into 2 × Cl (bonded to the surface's Cu). Within the adsorbate 1 Cl–Cl bond opened.", "bonds_to_the_surface": {"adsorbate Cl to surface Cu": {"ang": [2.44, 2.44, 2.45, 2.45, 2.46, 2.46, 2.46, 2.46], "bond_index_ICOBI": [0.13, 0.13, 0.12, 0.12, 0.12, 0.12, 0.12, 0.12]}}, "height_of_its_lowest_Cl_over_the_outermost_Cu_ang": 1.68, "largest_move_in_the_slab_but_for_H_ang": {"Cu": 0.06}, "shortest_distance_to_its_periodic_images_ang": 5.06}, "rVV10's_term_within_the_whole_eV": -0.31, "bader_charges_e": {"net_on_the_adsorbate's_atoms": -1.14, "at_its_closest_bonds_before_and_after": {"adsorbate Cl": [0.0, -0.57], "surface Cu": [-0.02, 0.13]}}, "dipole_of_the_free_adsorbate_debye": 0.0, "work_function_clean_and_covered_eV": [4.66, 4.77], "d_band_centre_of_the_clean_site_from_the_fermi_level_eV": {"Cu": -2.5}, "structure": {"about": "In Å, from the slab's nearest atom, with z along the outward normal.", "cell_ang": [[10.07, 0.0, 0.0], [0.0, 10.07, 0.0], [0.0, 0.0, 22.0]], "adsorbate": ["Cl 1.26 1.30 1.65", "Cl -3.75 1.30 1.65"], "nearest_atoms_of_the_slab": ["Cu 0.00 0.00 0.00", "Cu 0.00 2.60 0.00", "Cu -2.50 2.59 0.00", "Cu -2.50 0.00 0.00", "Cu -5.04 0.00 0.00", "Cu -5.04 2.59 0.00", "Cu 2.54 0.00 0.00", "Cu 2.54 2.59 0.00", "Cu 1.27 1.30 -1.81", "Cu -3.76 1.30 -1.81"]}}, "as_the_other_functionals_relaxed_it": {"rev-vdW-DF2": {"lattice_longer_by_percent": 1.3, "bond_from_its_Cl_to_Cu_ang": 2.48}, "vdW-DF2": {"lattice_longer_by_percent": 5.4, "bond_from_its_Cl_to_Cu_ang": 2.61}, "RPBE": {"lattice_longer_by_percent": 3.2, "bond_from_its_Cl_to_Cu_ang": 2.54}}, "orbital_levels_from_the_vacuum_eV": {"about": "An empty level within 1.2 eV of the vacuum is left out.", "r²SCAN+rVV10": {"free_adsorbate": {"highest_filled": -7.58, "lowest_empty": -4.12}}}, "runs_below": "They are those on the slab with its adsorbate, and any that ran out of memory. The references' had like inputs, and are left out with their warnings. The first steps were stopped after six on purpose, which the DFT code can call a failure.", "run_times": ["relaxations with a learned potential, and not DFT (66 atoms): 23 s on one shared H100.", "search for poses with the learned potential PET-MAD-S 1.6.0 and D3 (66 atoms): 518 s on 16 vCPUs (AMD EPYC).", "r²SCAN+rVV10 first steps from several poses in the DFT code, 2 runs (66 atoms): 352 to 1,092 s each on 8 vCPUs (Intel Xeon).", "r²SCAN+rVV10 relaxation, 2 runs (66 atoms): 221 to 716 s each on 8 vCPUs (Intel Xeon).", "r²SCAN+rVV10 single point (66 atoms): 454 s on 16 vCPUs (AMD EPYC).", "rev-vdW-DF2 relaxation (66 atoms): 117 s on 8 vCPUs (Intel Xeon).", "rev-vdW-DF2 single point (66 atoms): 48 s on 16 vCPUs (AMD EPYC).", "vdW-DF2 relaxation (66 atoms): 76 s on 8 vCPUs (AMD EPYC).", "vdW-DF2 single point (66 atoms): 76 s on 16 vCPUs (AMD EPYC).", "RPBE relaxation (66 atoms): 100 s on 8 vCPUs (Intel Xeon).", "RPBE single point (66 atoms): 61 s on 16 vCPUs (AMD EPYC)."]}